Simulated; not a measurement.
{"formula": "Mn2RhPt", "space_group": "I4/mmm", "property": "phonon-limited electrical resistivity", "method": {"name": "Harmonic phonons and their coupling to each spin's electrons by linear response in PBEsol, without spin–orbit coupling, and then the Boltzmann equation with the spins held in the ground state's order, whose result our own script scales to the converged plasma energies", "program": "dft", "known_error": "It leaves out magnons and disorder of the spins, and in our tests it gave 0.24 to 0.79 times the measured resistivities of seven magnets that are ordered at 300 K, and Fe's current a polarisation of 21%, against 77% measured in a film (arXiv:2412.20531)."}, "notes": ["Its metals are perfectly ordered here, and a real alloy of them may not be. The resistivity is the ordered model's. Scattering by disorder is left out, and can far outweigh the phonons', so the disordered alloy's may be many times higher.", "The mesh of phonons stands for a supercell 11 Å wide.", "The resistivity that is given without an axis is the inverse of the conductivity's mean over directions, any mean free path is a mean too, and each plasma energy a root mean square.", "Magnons and disorder of the spins are left out. They add to the resistivity and mix the two spins' currents, the more so the nearer the ordering temperature is, which isn't calculated here. Spin–orbit coupling, which mixes the spins, is left out too, and may matter with Pt.", "A magnet's phonons are interpolated plainly, with no correction from the mesh for the Fermi surface, which can put λ a fifth or more off.", "These numbers are for spins that are held in order, which can itself make directions differ. If the real crystal orders only below 300 K, or not at all, then at 300 K its current isn't polarised, and any disordered moments may scatter more than the phonons do.", "It's in PBEsol since we don't run r²SCAN's linear response on magnets.", "The remaining notes are on the crystal's structure and ground state.", "r²SCAN can give a metal moments that are too large, or that the real one lacks, and can choose the wrong order.", "r²SCAN's large moments on Mn made several metals' volumes over 5% too large in our tests."], "caution": "Some of these results are doubtful; see the notes after them.", "structure": {"cell": {"a": 3.955, "c": 7.262}, "sites": [["Mn", "4d", 0, 0.5, 0.25], ["Rh", "2a", 0, 0, 0], ["Pt", "2b", 0, 0, 0.5]], "relaxed_in": "r²SCAN", "starting_structure": "a calculated one from the Open Quantum Materials Database"}, "values": {"resistivity_300K_microohm_cm": 24, "resistivity_by_axis_300K_microohm_cm": {"a": 21, "c": 32}, "current_weighted_mean_free_path_300K_nm": 5.3, "size_of_the_currents_spin_polarisation_percent": 0, "carriers_by_spin": {"each": {"plasma_energy_eV": 2.9, "states_at_fermi_level_per_eV_per_atom": 0.42, "electron_phonon_coupling_lambda": 0.34, "transport_electron_phonon_coupling": 0.36}}}, "ground_state": {"method": "r²SCAN", "program": "dft", "energy_above_hull_meV_per_atom": 2, "magnetic_order": "antiferromagnetic"}, "notes_on_the_results": {"notes": ["The values aren't for the structure given, but for the one to which it relaxes again in PBEsol, where its volume is 6.4% smaller and its cell's proportions change by 3%. The moments within its atoms' spheres are 19% below the ground state's.", "The two spins conduct alike along every direction, so the current isn't polarised.", "Any mean free path isn't scaled to the converged plasma energies, and its convergence wasn't checked. With an eighth of the points on the mesh for the Fermi surface, the resistivity differs by up to 2%. For any spin that carries much of the current, the full mesh's density of states is within 3% of the converged one. The phonons' own mesh wasn't refined. At q = (0.5, 0, 0), q = (0.5, 0, 0.5), q = (0.5, 0.5, 0) and q = (0.5, 0.5, 0.5) in the reciprocal axes of the cell that is given, where a distortion would double the magnetic cell, the phonons are merely interpolated, so an instability there could be missed.", "The remaining notes are on the crystal's structure and ground state.", "The crystal's relaxation began in space group Fm-3m with 4 atoms in the primitive cell, and didn't keep that symmetry.", "Against the structure on which the magnetic orders were first compared, the lowest one's relaxation strains the crystal by up to 16.9%."]}, "run_times": {"this_property": ["PBEsol single point, 2 runs (8 atoms, spin-polarised): 10 s (72 k-points) and 26 s (810 k-points) on 4 vCPUs (Intel Xeon).", "PBEsol relaxation (8 atoms, 384 k-points, spin-polarised, 6 steps): 26 s on 4 vCPUs (Intel Xeon).", "PBEsol DFPT electron–phonon coupling with its ground state and Boltzmann resistivity (8 atoms, 486 k-points, 18-point q-mesh, 9,216-point fine k- and q-mesh, spin-polarised): 27 min on 60 vCPUs (AMD EPYC).", "Together these used 27 vCPU-hours."]}}